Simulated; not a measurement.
{"material": "amorphous Ag₁₈Ge₁₇Sb₁₇Se₄₈", "family": "selector and phase-change alloys", "design": {"base": "Se", "second": "Ag", "second_percent": 18, "third": "Sb", "third_percent": 17, "fourth": "Ge", "fourth_percent": 17}, "nominal_atomic_percent": {"Ag": 18.0, "Ge": 17.0, "Sb": 17.0, "Se": 48.0}, "method": "One cell of this glass, which learned potentials quenched from the melt and DFT then relaxed. One cell's values scatter about the glass's. The melts were cooled under a load, which was chosen to bring six trial glasses near their measured densities. So fast a quench leaves more disorder than a real glass has, and the composition may really crystallise or unmix. VASP then calculated the cells in r²SCAN+rVV10 at one k-point, without spin. A cell counts as relaxed if no force is over 0.15 eV/Å. A learned potential proposes how the ions follow a strain or a field, and directions in which it slides are pinned. That can leave one cell's modulus a fifth too high. The moduli are Voigt's averages, an upper bound. Neighbours are counted within 0.4 Å of the sum of their covalent radii but not across four-membered rings, and their means are over the atoms. The mean bond length averages each kind of bond's median. The formation energy is from the elements' crystals and molecules, whose runs had their own cutoff and k-meshes, with no correction. The electrons' responses are plain r²SCAN's. The spectrum is of independent electrons on a finer mesh, with the empty bands raised by HSE06's shift. Tauc's line is fitted where α is 100,000 to 400,000 per cm. The index is at 1550 nm, from that spectrum alone. The index leaves out the defects' absorption, below the Tauc gap or under 0.25 eV in r²SCAN. A nearly gapless cell's index can be a fifth from the others'.", "check_against_measurements": {"summary": "Against measurements on chalcogenide films and glasses, this method's mean error, and its root-mean-square error in a change, were: density 3% low and 4% (32 cases, and 1 with no value); Young's modulus 14% low and 20% (32 cases); index 7% high and 11% (18 cases); dielectric constant κ 4% high and 24% (8 cases, and 2 with no value); Tauc gap 22% low and 29% (27 cases). Over amorphous materials of all sorts, they were 1% high and 2% for 50 bond lengths, and 1% high and 13% for 53 coordination numbers. Between like materials the Tauc gap did no better than predicting no change. There were too few cases to judge dielectric constant κ. No formation energy or thermal conductivity was compared.", "properties": {"density": {"bar": "met", "least_change_taken_as_resolved": "10%"}, "Young's modulus": {"bar": "missed, with an error in a change of 20%, against a bar of 13% and 44% for predicting no change", "least_change_taken_as_resolved": "22%"}, "refractive index": {"bar": "missed, with an error in a change of 11%, against a bar of 3.5% and 22% for predicting no change", "least_change_taken_as_resolved": "13%"}, "mean bond length": {"bar": "missed, with an error in a change of 2.7% among films, against a bar of 2% and 22% for predicting no change", "least_change_taken_as_resolved": "4%"}, "mean coordination number": {"bar": "missed, with an error in a change of 13% (15% among films), against a bar of 10% and 69% for predicting no change", "least_change_taken_as_resolved": "17%"}}, "failed": {"Tauc gap, between like materials": "an error in a change of 29%, against a bar of 9% and 24% for predicting no change"}}, "atoms_in_the_cell": {"Ag": 19, "Ge": 17, "Sb": 17, "Se": 49}, "density_g_per_cm3": 5.645, "youngs_modulus_gpa": 26.852, "mean_coordination": 3.549, "mean_bond_length_angstrom": 2.627, "formation_energy_ev_per_atom": -0.135, "static_dielectric_constant": 19.251, "refractive_index": 3.453, "tauc_gap_ev": 0.938, "bulk_modulus_gpa": 24.738, "shear_modulus_gpa": 10.178, "electronic_dielectric_constant": 11.009, "hse06_gap_between_levels_at_gamma_ev": 1.109, "failures": [], "structure_from_the_learned_potential": {"cubic_cell_side_angstrom": 13.748, "positions_angstrom": {"Ag": [[5.724, 8.346, 12.51], [3.727, 12.893, 3.843], [3.682, 10.145, 10.22], [3.61, 2.088, 6.822], [7.232, 3.998, 4.948], [0.561, 7.918, 6.701], [10.403, 12.266, 13.546], [10.503, 13.125, 6.614], [7.15, 5.663, 12.193], [11.131, 8.838, 10.777], [12.836, 5.443, 2.096], [8.359, 10.069, 5.029], [1.817, 12.9, 1.634], [13.084, 6.32, 8.804], [3.769, 12.882, 12.988], [13.359, 4.904, 6.24], [9.782, 5.19, 2.868], [10.977, 10.272, 6.07], [9.826, 2.752, 1.171]], "Ge": [[1.685, 3.98, 10.373], [8.057, 10.876, 8.653], [12.713, 2.745, 4.664], [10.971, 8.635, 1.341], [13.211, 0.81, 1.76], [11.092, 5.94, 12.781], [7.426, 12.761, 11.615], [9.94, 3.475, 6.23], [4.877, 12.323, 9.352], [4.311, 6.92, 1.54], [5.3, 7.211, 9.211], [13.641, 9.792, 3.363], [5.894, 3.886, 1.673], [6.912, 0.322, 1.676], [13.35, 0.155, 4.21], [2.406, 9.814, 0.572], [7.972, 8.413, 13.672]], "Sb": [[2.571, 2.971, 13.385], [5.084, 9.074, 7.263], [13.73, 2.018, 7.689], [10.878, 3.083, 10.803], [13.633, 10.711, 9.504], [9.031, 8.637, 7.512], [8.991, 0.311, 9.873], [4.39, 5.535, 5.396], [3.732, 2.699, 2.741], [7.954, 4.839, 8.796], [7.521, 13.641, 4.364], [2.09, 12.408, 6.62], [0.487, 11.048, 12.876], [10.862, 5.919, 6.808], [5.424, 9.356, 2.667], [13.418, 7.2, 4.203], [2.043, 5.948, 8.605]], "Se": [[12.042, 8.994, 8.171], [1.088, 4.865, 12.497], [4.492, 0.327, 1.461], [3.01, 5.529, 3.148], [3.621, 2.736, 11.04], [2.219, 7.495, 0.466], [0.832, 0.741, 13.481], [7.943, 9.103, 2.287], [3.201, 0.192, 8.46], [10.778, 7.182, 4.454], [2.225, 4.357, 6.469], [13.231, 11.398, 5.07], [3.778, 7.643, 10.955], [13.479, 13.188, 7.572], [7.015, 7.914, 5.899], [7.707, 12.316, 0.233], [5.88, 11.624, 4.429], [9.067, 6.145, 0.296], [1.847, 9.891, 8.053], [10.95, 6.169, 10.442], [11.598, 3.666, 13.234], [7.193, 10.491, 10.873], [10.196, 11.896, 9.048], [4.726, 10.428, 0.304], [7.372, 2.377, 0.476], [12.34, 10.657, 1.607], [0.028, 3.097, 2.496], [10.938, 0.383, 1.509], [7.011, 5.53, 2.979], [10.985, 0.549, 11.513], [11.098, 1.83, 7.632], [9.71, 12.191, 4.318], [8.056, 3.383, 10.964], [10.308, 2.761, 3.964], [10.018, 9.655, 12.979], [5.331, 4.898, 8.514], [3.366, 7.949, 5.671], [2.096, 12.084, 11.162], [0.015, 2.237, 10.27], [6.797, 12.73, 7.815], [5.196, 2.222, 4.792], [0.087, 8.906, 11.404], [1.884, 0.75, 4.753], [7.533, 7.341, 10.098], [12.706, 7.188, 0.205], [5.425, 0.17, 11.178], [7.858, 2.643, 7.016], [2.17, 10.568, 2.877], [4.96, 5.189, 13.614]]}}, "structure_relaxed_by_dft": {"cubic_cell_side_angstrom": 13.948, "positions_angstrom": {"Ag": [[5.832, 8.59, 12.825], [4.229, 13.548, 3.875], [3.606, 10.303, 10.31], [3.566, 1.878, 6.771], [7.233, 4.124, 4.984], [0.179, 8.233, 6.895], [10.436, 12.085, 1.26], [10.582, 13.157, 6.461], [7.181, 5.793, 12.396], [11.18, 8.928, 11.264], [13.054, 5.515, 2.236], [9.069, 10.831, 5.075], [2.057, 13.069, 2.029], [13.289, 6.522, 9.107], [3.957, 12.874, 13.104], [13.702, 5.063, 6.551], [9.925, 5.248, 2.858], [11.474, 10.362, 6.363], [10.021, 2.735, 1.302]], "Ge": [[1.612, 3.869, 10.564], [8.082, 10.96, 8.546], [12.947, 2.802, 4.752], [11.181, 8.53, 1.428], [13.426, 0.834, 1.741], [11.164, 5.944, 12.942], [7.556, 12.889, 11.541], [10.114, 3.485, 6.274], [4.87, 12.413, 9.409], [4.428, 7.042, 1.698], [5.466, 7.41, 9.455], [13.927, 9.854, 3.466], [6.028, 3.982, 1.659], [7.001, 0.38, 1.372], [13.502, 0.161, 4.193], [2.522, 9.896, 0.712], [8.082, 8.545, 0.074]], "Sb": [[2.735, 3.005, 13.587], [5.048, 9.173, 7.425], [13.843, 1.964, 7.806], [10.869, 3.137, 10.799], [13.648, 10.879, 9.782], [8.949, 8.926, 6.972], [8.94, 0.314, 9.687], [4.471, 5.603, 5.692], [3.809, 2.883, 2.769], [8.056, 5.078, 8.832], [7.741, 0.093, 3.998], [2.002, 12.496, 6.727], [0.668, 11.249, 13.188], [11.126, 5.86, 6.966], [5.655, 9.675, 2.925], [13.563, 7.24, 4.409], [1.993, 5.888, 8.876]], "Se": [[12.049, 9.08, 8.574], [1.061, 4.762, 12.705], [4.616, 0.438, 1.275], [3.128, 5.554, 3.35], [3.557, 2.595, 11.185], [2.275, 7.578, 0.629], [1.174, 0.601, 0.022], [8.152, 9.345, 2.415], [3.165, 0.104, 8.551], [10.884, 7.112, 4.645], [2.293, 4.308, 6.708], [13.383, 11.573, 5.024], [3.922, 7.882, 11.18], [13.617, 13.333, 7.638], [6.72, 8.198, 5.67], [7.964, 12.611, 13.935], [6.181, 11.93, 4.411], [9.164, 6.201, 0.321], [1.648, 10.135, 8.243], [11.047, 6.365, 10.625], [11.583, 3.645, 13.265], [7.428, 10.568, 10.874], [10.213, 12.098, 8.873], [4.825, 10.585, 0.433], [7.562, 2.539, 0.428], [12.689, 10.504, 1.563], [0.052, 3.125, 2.576], [11.393, 0.54, 0.697], [7.146, 5.593, 2.994], [10.832, 0.627, 11.416], [11.213, 1.754, 7.589], [10.052, 12.904, 3.886], [8.138, 3.537, 10.961], [10.52, 2.834, 3.974], [10.119, 9.795, 13.438], [5.376, 5.116, 8.679], [3.196, 7.87, 6.153], [2.112, 12.252, 11.331], [13.868, 2.149, 10.393], [6.749, 12.806, 7.793], [5.209, 2.261, 4.833], [13.947, 9.136, 11.717], [1.904, 0.601, 4.696], [7.708, 7.387, 10.302], [12.856, 7.086, 0.195], [5.485, 0.051, 11.246], [7.969, 2.801, 6.992], [2.272, 10.646, 3.026], [5.028, 5.309, 13.855]]}}, "run_times": ["melt and quench on the learned potential PET-MAD-S 1.6 (with VASP's single points, to correct its pressure), 6 runs (98 to 102 atoms): 5,440 to 5,749 s each on 4 vCPUs (AMD EPYC).", "r²SCAN+rVV10 relaxation in VASP, 6 runs (98 to 102 atoms): 821 to 2,668 s each on 16 vCPUs (AMD EPYC, Intel Xeon).", "r²SCAN response to a field in VASP, 4 runs (98 to 102 atoms): 3,662 to 9,622 s each on 16 vCPUs (AMD EPYC, Intel Xeon).", "r²SCAN+rVV10 force constants in VASP, 4 runs (98 to 102 atoms): 363 to 1,640 s each on 16 vCPUs (AMD EPYC, Intel Xeon).", "r²SCAN+rVV10 elastic constants in VASP, 6 runs (98 to 102 atoms): 675 to 1,195 s each on 16 vCPUs (AMD EPYC, Intel Xeon).", "HSE06 levels in VASP, 4 runs (98 to 102 atoms): 154 to 371 s each on 16 vCPUs (AMD EPYC, Intel Xeon).", "r²SCAN optical spectrum in VASP, 4 runs (98 to 102 atoms): 366 to 922 s each on 16 vCPUs (AMD EPYC, Intel Xeon)."]}